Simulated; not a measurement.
{"formula": "Y2IrAuIn4", "space_group": "Amm2", "property": "Mössbauer parameters", "of": {"nucleus": "193Ir"}, "method": {"name": "r²SCAN", "program": "dft", "known_error": "These runs use's own PAW data, which differ from the ground state's."}, "notes": ["Spin–orbit coupling is left out, which can move the gradients at and beside Ir, Au and In. In our tests it moved some heavy elements' by next to nothing, and Bi's in Bi₂Se₃ by over half."], "values": {"sites": {"Ir": {"isomer_shift_mm_per_s": -0.3, "quadrupole_splitting_mm_per_s": 1.9, "Vzz_1e21_V_per_m2": 12.3, "asymmetry": 0.0, "Vzz_axis": "along a"}}}, "structure": {"cell": {"a": 7.554, "b": 4.447, "c": 10.605}, "sites": [["Y", "2a", 0, 0, 0], ["Y", "2b", 0.5, 0, 0.1488], ["Ir", "2a", 0, 0, 0.2863], ["Au", "2b", 0.5, 0, 0.8615], ["In", "4c", 0.1954, 0, 0.7106], ["In", "4c", 0.2945, 0, 0.4373]], "relaxed_in": "r²SCAN", "starting_structure": "a calculated one from the Open Quantum Materials Database"}, "ground_state": {"method": "r²SCAN", "program": "dft", "energy_above_hull_meV_per_atom": 20, "magnetic_order": "none"}, "notes_on_the_results": {"notes": ["The parameters are for atoms at rest. Velocities are for the γ ray of 73 keV. The splitting has the sign of eQVzz, for the ground level's tabulated quadrupole moment Q of +751 mb (Stone, IAEA, INDC(NDS)-0833, 2021).", "By Löwdin's projections in the DFT code, Ir's d orbitals hold 8.19 electrons, and dxy + dx²−y² − (dxz + dyz)/2 − dz² is +0.10, with z along the axis of Vzz. These counts move charge from anions to cations, so they compare only between sites with like neighbours, and to about 0.03 electron. A positive imbalance makes Vzz more positive, but uneven p orbitals, which aren't counted, often outweigh it.", "The isomer shift is against Ir metal, from the density at the nucleus by a straight line that is fitted to the measured shifts of 7 sites. So few sites make the known error itself unsure, and five of them are complex ions, which we calculated in salts of our own choice."]}, "run_times": {"this_property": ["r²SCAN single point with electric field gradients (8 atoms, 2,240 k-points): 2.2 min on 4 vCPUs (Intel Xeon).", "r²SCAN single point with electric field gradients on a coarser k-mesh as a check (8 atoms, 1,080 k-points): 43 s on 4 vCPUs (Intel Xeon).", "r²SCAN single point (8 atoms, 540 k-points): 48 s on 4 vCPUs (AMD EPYC).", "Together these used 15 vCPU-minutes."]}}